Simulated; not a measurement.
{"formula": "NaCoNp2O8", "space_group": "Cmmm", "property": "refractive index and optical absorption", "method": {"name": "r²SCAN by independent particles, moved to HSE06's gap, without excitons, local fields, phonons or spin–orbit coupling", "program": "dft", "known_error": "We have no test on magnets, and in our tests on 54 other crystals with direct gaps over 1.2 eV, it missed the refractive index measured below the gap by 3% on average."}, "notes": ["Spin–orbit coupling, which is left out, splits a partly filled f shell, and may change the gap and this spectrum markedly.", "HSE06 can hold up moments and open a false gap in a compound that is really a metal, as many with one d electron or a mixed valence are.", "The onsets share the error of HSE06's gap. We have no test on such magnets, and in our tests on four magnetic dioxides of actinides HSE06 missed the measured gap by 0.3 eV on average.", "The remaining notes are on the crystal's structure and ground state.", "A partly filled 5f shell has several states in r²SCAN, and a calculation can end in one that is up to 0.1 eV per atom above the lowest, with another gap and another ranking of the magnetic orders.", "The ground state's moments on neptunium are the spins alone, without the orbital moments that spin–orbit coupling brings. The real moments on neptunium, and their order, may be quite different, or they may vanish.", "r²SCAN puts the filled 5f levels of neptunium too high and the empty ones too low, so the real gap may be much wider than r²SCAN's, as it was by 1.5 to 2 eV in our tests of three dioxides.", "r²SCAN can choose the wrong magnetic order, or give one to a crystal that really has none."], "caution": "Some of these results are doubtful; see the notes after them.", "structure": {"cell": {"a": 6.56, "b": 6.671, "c": 6.962}, "sites": [["Na", "2a", 0, 0, 0], ["Co", "2d", 0, 0, 0.5], ["Np", "4l", 0, 0.5, 0.2495], ["O", "4i", 0, 0.3198, 0], ["O", "4j", 0, 0.2807, 0.5], ["O", "8o", 0.2131, 0, 0.2702]], "relaxed_in": "r²SCAN", "starting_structure": "a calculated one from the Alexandria database"}, "values": {"refractive_index_at_long_wavelengths": 2.31, "electronic_permittivity": 5.35, "refractive_index_at_589_nm": 2.47, "refractive_index_at_589_nm_by_polarisation": {"along a": 2.42, "along b": 2.52, "along c": 2.46}, "birefringence_at_long_wavelengths": 0.027, "birefringence_at_589_nm": 0.102, "abbe_number": null, "onset_of_direct_absorption_at_1_per_μm_eV": 2.54, "onset_above_band_gap_eV": 0.22, "onset_of_direct_absorption_at_10_per_μm_eV": 3.29, "direct_absorption_at_589_nm_per_μm": 0, "efficiency_of_an_ideal_solar_cell_0.5_μm_thick_by_direct_absorption_percent": 8.8}, "ground_state": {"method": "r²SCAN", "program": "dft", "energy_above_hull_meV_per_atom": 120, "magnetic_order": "ferromagnetic", "kind_of_order_is_decided_in_this_method": false}, "notes_on_the_results": {"notes": ["Every transition is moved up by 1.61 eV, which makes the least direct gap 2.36 eV, as in HSE06. The band gap in HSE06 is 2.31 eV, and without a phonon or the flip of a spin nothing is absorbed between the two.", "The transition across r²SCAN's least direct gap, at Γ, is forbidden or nearly so: its Kane energy 2|p|²/m is under 0.01 eV. The first transition at that point whose mean Kane energy is 1 eV or more lies 3.01 eV higher.", "Some polarisation reaches 1 per μm at 2.52 eV, and at 2.75 eV all of them do, a spread of 0.23 eV. By axis, it is first reached at 2.60 eV along a, 2.52 eV along b and 2.75 eV along c.", "Up to 9 eV, the mean ε₂, smoothed by 0.1 eV, has 6 peaks, of which the lowest in energy and the most prominent are 0.44 at 2.7 eV, 4.5 at 3.5 eV, 5.8 at 5.3 eV and 5.6 at 7.6 eV.", "The mean index rises by 0.2199 from 656 to 486 nm, for an Abbe number of 6.7, which doesn't count, since the crystal absorbs at or near those wavelengths.", "Sunlight (AM1.5G) offers 8.7 mA/cm² above the band gap of 2.31 eV, of which a film 500 nm thick on a mirror, with no reflection at its front, absorbs 4.8. With only the radiative loss of a perfect absorber with that gap, a film's efficiency would be 8.8%. That is as uncertain as the absorption near the edge.", "The shift exceeds the gap that it corrects, so the strength of the absorption near the edge is uncertain. Where that absorption is strong, the index is uncertain too, even at long wavelengths. In a magnet one shift for all transitions is crude, and those within an ion's own shell, which colour many such crystals, are missing. With Np, spin–orbit coupling could lower the edge by anything from almost nothing to about 1.2 eV, and no value from this spectrum is corrected for that. If p, d or f levels of Np form a band edge, spin–orbit coupling mixes them, which can brighten a weak or forbidden transition, though not one that parity forbids, and can shrink the spread between polarisations. r²SCAN misplaces the f levels of Np, so the transitions from or to them are unreliable.", "The remaining notes are on the crystal's structure and ground state.", "The crystal's relaxation began in space group C2/m with 12 atoms in the primitive cell, and ended within 0.03 Å of the higher symmetry of space group Cmmm.", "The magnetic order is undecided, since the lowest states are too close to rank with confidence."]}, "run_times": {"this_property": ["HSE06 single point with band energies, 2 runs (12 atoms, 63 k-points, bands at 7 k-points, spin-polarised): 3.9 to 7.7 min each on 16 vCPUs (Intel Xeon).", "PBEsol+U single point, 2 runs (12 atoms, 3×3×3 k-mesh, spin-polarised): 13 to 21 s each on 4 vCPUs (Intel Xeon).", "PBEsol+U search for the lowest filling of the orbitals (12 atoms, 3×3×3 k-mesh, spin-polarised, light settings): 1.7 min on 4 vCPUs (Intel Xeon).", "r²SCAN single point with independent-particle optics, 2 runs (12 atoms, 256 k-points, spin-polarised): 3.0 min (1 k-point for the optics, 45 empty bands) and 21 min (64 empty bands, k·p interpolation between the k-points) on 4 vCPUs (Intel Xeon).", "Together these used 4.9 vCPU-hours."]}}